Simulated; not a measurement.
{"formula": "BP", "space_group": "P6_3mc", "property": "relaxed structure and formation energy", "method": {"name": "r²SCAN", "program": "dft", "known_error": "On compounds other than oxides and halides in our tests, it missed measured formation enthalpies by 0.06 eV per atom and volumes by 1.6% on average. Its competing phases and elements may have used one too. Put on one zero, their energies agreed within 0.13 meV per atom in nine of ten, but about one magnetic run in fifty ended in another state."}, "notes": ["A learned potential took the relaxation's first steps, and DFT finished it. No distortion of lower symmetry was looked for, except any that an order of spins or orbitals brings, so the crystal may be unstable against one.", "The hull is built from a list of measured and predicted phases of these elements, in the same method. Most of those were relaxed by a learned potential and then loosely by DFT, which in a few left the potential's cell as it was.", "A real form can lie above another if it is made at high pressure or temperature. DFT can also misrank two forms, as r²SCAN puts rutile above anatase, and hcp Co above bcc.", "The gap in r²SCAN is typically 20 to 30% too narrow, by our tests."], "structure": {"cell": {"a": 3.191, "c": 5.295}, "sites": [["B", "2b", "1/3", "2/3", 0], ["P", "2b", "1/3", "2/3", 0.3742]], "relaxed_in": "r²SCAN", "before_relaxation": {"source": "a calculated one from the Materials Project", "space_group": "P6_3mc", "cell": {"a": 3.188, "c": 5.29}, "sites": [["B", "2b", "1/3", "2/3", 0], ["P", "2b", "1/3", "2/3", 0.3742]]}}, "values": {"formation_energy_eV_per_atom": -0.471, "energy_above_hull_meV_per_atom": 14, "cohesive_energy_eV_per_atom": 5.26, "band_gap_eV": 1.2, "gap_is_direct": false, "least_direct_gap_eV": 2.9, "density_g_per_cm3": 2.97, "volume_Å3_per_atom": 11.68, "magnetic_order": "none", "dimensions_of_bonding": 3, "is_polar": true, "nearest_neighbours_Å": {"B–P": 1.96}, "neighbours": {"B": "4 P (3 at 1.96 and 1 at 1.98 Å)", "P": "4 B (3 at 1.96 and 1 at 1.98 Å)"}, "lowest_mixture_of_other_formulas": [{"formula": "B6P", "space_group": "R-3m", "share_of_atoms": 0.583, "formation_energy_eV_per_atom": -0.326, "structure_is_from": "the Materials Project"}, {"formula": "P", "share_of_atoms": 0.417}], "energy_above_that_mixture_meV_per_atom": -281}, "measured": ["Measured on BP (F-43m): band gap 2.2 eV (powder, optical spectroscopy).", "Measured on BP (zinc blende, F-43m): band gap 2.0 eV.", "Measured on BP (phase not stated): band gap 2.1 eV (indirect, approximate).", "Measured on BP (zincblende, F-43m): cohesive energy 5.2 eV per atom.", "Measured on BP (F-43m): cohesive energy 5.04 eV per atom (heats of formation).", "Measured on BP (cubic, F-43m): density 2.97 g/cm³ (theoretical density).", "Measured on BP (sphalerite, F-43m): density 2.9 g/cm³ (low-temperature form).", "Measured on BP (F-43m): density 2.9 g/cm³.", "Measured on BP (phase not stated): formation enthalpy -27.6 kcal/mol, or -0.598 eV/atom (298 K, crystalline, fluorine bomb calorimetry).", "Measured on BP (F-43m): formation enthalpy -115 kJ/mol (give or take 0.024, from β-rhombohedral boron and white phosphorus, at 298 K, by fluorine combustion calorimetry).", "Measured on BP (F-43m): formation enthalpy -115.5 kJ/mol (298 K, fluorine combustion calorimetry).", "Measured on BP (F-43m): smallest direct gap 4.25 eV (film, photo- and electroreflectance).", "Measured on BP (F-43m): volume 11.68 Å³/atom (diffraction)."], "notes_on_the_results": {"notes": ["Through its 4 P, B shares corners with 12 B (B–P–B 109 to 110°).", "The formation energy is relative to α-rhombohedral B and black P (measured enthalpies usually start from red P or else from white P, which lies higher).", "The crystal lies 14 meV per atom above another structure of this formula, a measured one (COD 9008835) in space group F-43m. That structure has a formation energy of −0.484 eV per atom and 11.7 Å³ per atom, and is listed with 2 atoms in its primitive cell. On its own mesh of k-points, that structure's gap is 1.4 eV in r²SCAN.", "The relaxed crystal is itself among the listed phases, one from the Materials Project, and the Materials Project or the COD lists a sample in its space group.", "No moments survive from a start with parallel spins.", "The band gap is indirect, from Γ to K. The least direct gap lies at Γ."]}, "run_times": {"relaxation_and_ground_state": ["r²SCAN single point, 2 runs (4 atoms): 3 s (245 k-points, spin-polarised) and 4 s (1,008 k-points) on 4 vCPUs.", "r²SCAN relaxation (4 atoms, 245 k-points, 5 steps): 4 s on 4 vCPUs (Intel Xeon 6975P-C).", "r²SCAN single point with band energies, 2 runs (4 atoms, 245 k-points): 4 s (bands at 12 k-points) and 7 s (bands at 126 k-points) on 4 vCPUs (Intel Xeon).", "Together these used 88 vCPU-seconds."]}}